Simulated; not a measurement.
{"formula": "Mn2SnF6", "space_group": "C2/m", "property": "band gap", "method": {"name": "HSE06, without phonons or spin–orbit coupling, but for the values that name the coupling", "program": "dft"}, "notes": ["Whether the gap is direct is judged in the zone of the magnetic cell, which is twice as large as the crystal's primitive cell and folds its bands.", "Excitations within a partly filled d shell can absorb light far below this gap.", "That is with the moments along c, and is only an estimate, since a magnet's band edges may be other states in the two methods.", "The remaining notes are on the crystal's structure and ground state.", "r²SCAN+U can choose the wrong magnetic order, or give one to a crystal that really has none."], "values": {"band_gap_eV": 4.11, "gap_type": "indirect, but nearly direct", "least_direct_gap_eV": 4.14, "band_gap_with_spin_orbit_eV": 4.08, "sizes_of_the_largest_moments_within_atomic_spheres_μB": {"Mn": 4.23}}, "structure": {"cell": {"a": 10.72, "b": 4.071, "c": 7.419, "beta": 118.6}, "sites": [["Mn", "4i", 0.1752, 0, 0.6052], ["Sn", "2a", 0, 0, 0], ["F", "4i", 0.0141, 0, 0.6881], ["F", "4i", 0.2821, 0, 0.4108], ["F", "4i", 0.352, 0, 0.8933]], "relaxed_in": "r²SCAN+U (U = 1.7 eV on Mn)", "starting_structure": "a calculated one from the Alexandria database"}, "ground_state": {"method": "r²SCAN+U", "program": "dft", "energy_above_hull_meV_per_atom": 75, "band_gap_eV": 3.23, "band_gap_with_spin_orbit_eV": 3.19, "magnetic_order": "antiferromagnetic"}, "notes_on_the_results": {"notes": ["The gap with spin–orbit coupling is HSE06's, less the 0.03 eV that the coupling takes from the gap in r²SCAN+U on this structure."], "on_the_method": {"known_error": "We have no test on such salts of divalent manganese, and in our tests on ten ionic halides without moments, to which it gave 4 to 6 eV, HSE06 was 1.1 to 2.6 eV narrower than the measured band gap."}}, "run_times": {"this_property": ["HSE06 single point with band energies (18 atoms, 18 k-points, bands at 7 k-points, spin-polarised): 35 s on 16 vCPUs (AMD EPYC)."]}}